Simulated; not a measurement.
{"formula": "BaIrSb2", "space_group": "Cmcm", "property": "orbital make-up of the electronic states", "method": {"name": "r²SCAN+rVV10, with Löwdin's projections of the states", "program": "our DFT code", "known_error": "In our tests on 61 crystals, our DFT code and VASP agreed within 0.05 eV on a centre and 1 point on a share nine times in ten, but another choice of orbitals often changes a share by 10 to 60% of itself, and typically moves a centre by 0.1 eV, or by 0.3 for an early metal's d and 0.7 for a metal's p."}, "notes": ["Our DFT code projects the states on free atoms' orbitals, made orthogonal by Löwdin's method, and our own script averages over energy, so counts and shares are approximate.", "A shell's centre is the mean energy of the middle 80% of its filled states, over all its element's atoms, and its marks are the means around their 10% and 90% points. Its count includes its share of the bonds, so a formally empty shell has one too.", "Energies are from the Fermi level, and states are counted down to −12 eV, or −17 for Ba 5p, Sb 5s and Sb 5p. A shell may have gaps between its marks, so its centre is a mean and needn't be a level. Weight in a distant band can pull a mark far out, and the centre too.", "Densities of states are of both spins, and are converged to about 5%, except beside narrow peaks and in dips. Those at the Fermi level are averaged over about 0.1 eV, so beside a steep edge they take in its tail.", "The rest of the states lies in shells that aren't named, such as most elements' outer s, or in no orbital, as between the atoms. Most metals' empty p shells aren't projected on, so their neighbours' counts and shares take in part of that weight.", "The empty d shell of Ba is projected on for the shares, and not for the counts.", "The d shell of Ba is wide enough to take in part of the neighbours' states, so its weight at the Fermi level can be too high.", "These states are calculated without spin–orbit coupling, which would split Ba 5p, Ir 5d and Sb 5p."], "structure": {"cell": {"a": 4.841, "b": 18.504, "c": 4.83}, "sites": [["Ba", "4c", 0, 0.1071, 0.25], ["Ir", "4c", 0, 0.3112, 0.25], ["Sb", "4c", 0, 0.4516, 0.25], ["Sb", "4c", 0, 0.7503, 0.25]], "relaxed_in": "r²SCAN+rVV10", "starting_structure": "a calculated one from the Open Quantum Materials Database"}, "values": {"filled_shells": {"Ba 5p": {"electrons_per_atom": 6.0, "centre_eV": -13.6, "lower_mark_eV": -13.8, "upper_mark_eV": -12.7}, "Ir 5d": {"electrons_per_atom": 8.3, "centre_eV": -2.78, "lower_mark_eV": -4.8, "upper_mark_eV": -1.1}, "Sb 5s": {"electrons_per_atom": 1.7, "centre_eV": -9.73, "lower_mark_eV": -11.4, "upper_mark_eV": -4.9}, "Sb 5p": {"electrons_per_atom": 3.7, "centre_eV": -3.29, "lower_mark_eV": -6.7, "upper_mark_eV": -0.8}}, "states_at_the_fermi_level_per_eV_per_atom": 0.37, "mean_states_per_eV_per_atom_in_ranges_from_the_fermi_level": {"−1.5 to 0 eV": 0.6, "−0.3 to 0 eV": 0.37, "0 to 0.3 eV": 0.39, "0 to 1.5 eV": 0.39}, "shares_at_the_fermi_level_percent": {"Sb 5p": 43, "Ir 5d": 26, "Ba 5d": 18, "Sb 5s": 3, "the rest": 9}, "states_at_the_fermi_level_per_eV_per_atom_of_its_element": {"Ba 5d": 0.27, "Ir 5d": 0.39, "Sb 5s": 0.025, "Sb 5p": 0.32}}, "ground_state": {"method": "r²SCAN+rVV10", "program": "our DFT code", "energy_above_hull_meV_per_atom": 0, "magnetic_order": "none"}, "notes_on_the_results": {"notes": ["Within 1.5 eV of the Fermi level the density of states, per eV and atom and averaged over about 0.1 eV, is highest (0.90) at the lower end of that range. Within 1.5 eV of the Fermi level it is lowest (0.31) at +1.15 eV."]}, "run_times": {"this_property": ["Our DFT code, r²SCAN+rVV10 single point with density of states, 2 runs (8 atoms, 8×8×8 k-mesh, 14×14×14 k-mesh for the density of states): 46 to 53 s each on 16 vCPUs (AMD EPYC).", "Of these, the runs added for the analysis of the shells (methods run: r²SCAN+rVV10) used 14 vCPU-minutes.", "Of these, the runs added for the analysis of the Fermi level (methods run: r²SCAN+rVV10) used 12 vCPU-minutes.", "A calculation may also rest on runs that weren't added for it."]}}